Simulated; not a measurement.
{"series": "Core levels after a step on α-cristobalite SiO₂(101) with 4.9 single silanols per nm²: first M(C₅H₅)(NMe₂)₃ binds at O–H and loses NMe₂ as HNMe₂; and in this step H₂O replaces the grafted group's NMe₂ with OH, releasing HNMe₂", "what_changes": "the central atom M", "about": "These values are gathered from the members' own records, and the series may have further members that aren't given here. A pair of members is compared in the methods that have both. The methods disagree on it if two put it in opposite orders, each by more than any stated margin, and it's otherwise too close to tell if one is within that margin. Signs are counted likewise. A percentage is null where the mean size is within the margin. Agreement between methods doesn't show that they're right.", "quantities": [{"quantity": "O 1s binding energy from the clean face's vacuum level, in eV", "methods_and_checks": ["Plane-wave PAW DFT in VASP 6.6.1, as the difference of total energies with and without a core hole, corrected on a surface for the hole's periodic images. Each functional takes the same structure, which r²SCAN+rVV10 in our DFT code relaxed, mostly from a learned potential's proposal. Each element's binding energies are tied to one measured line, so the functionals' agreement on their size shows little, and it's their changes between members that test them. The runs have a frozen core, and on our test molecules r²SCAN's 2p shifts of Al, Si, P and S were on average 6 to 7% larger than all-electron PySCF's, by up to 0.6 eV, and some metals' were off by as large a share or more. A small shift whose initial- and final-state parts nearly cancel can be off by a larger one. A member with unlike atoms of an element gives the sort that its note names. Unless the quantity names an element, that atom can be of another element from one member to the next, as the one that binds comes first. Outside metals each face has its own zero, its vacuum level, so a change of binding energy between faces includes that of their potentials, and spectra wouldn't show it as it stands. Members can differ in their site and coverage, and their own records have the known errors."], "members": [{"member": "Hf", "note": "1s of O in C7H12HfNO, bonded to H and Hf; its sort is unchecked against measurements", "r²SCAN": 537.29, "HSE06": 537.25, "PBEsol": 537.33}, {"member": "Zr", "note": "1s of O in C7H12NOZr, bonded to H and Zr; its sort is unchecked against measurements", "r²SCAN": 537.12, "HSE06": 537.08, "PBEsol": 537.16}], "agreement": {"margin": 0.1, "all methods": {"on_each_member's_sign": {"agree": 2, "disagree": 0}, "on_each_pair's_order": {"agree": 1, "disagree": 0}}, "HSE06 against r²SCAN": {"on_each_member's_sign": {"agree": 2, "disagree": 0}, "on_each_pair's_order": {"agree": 1, "disagree": 0}, "mean_difference": -0.04, "mean_absolute_difference_as_percent_of_the_mean_size": 0.0, "mean_absolute_difference_in_changes_between_members_as_percent_of_their_mean_size": 0.0}, "PBEsol against r²SCAN": {"on_each_member's_sign": {"agree": 2, "disagree": 0}, "on_each_pair's_order": {"agree": 1, "disagree": 0}, "mean_difference": 0.04, "mean_absolute_difference_as_percent_of_the_mean_size": 0.0, "mean_absolute_difference_in_changes_between_members_as_percent_of_their_mean_size": 0.0}}}, {"quantity": "N 1s binding energy from the clean face's vacuum level, in eV", "methods_and_checks": ["Plane-wave PAW DFT in VASP 6.6.1, as the difference of total energies with and without a core hole, corrected on a surface for the hole's periodic images. Each functional takes the same structure, which r²SCAN+rVV10 in our DFT code relaxed, mostly from a learned potential's proposal. Each element's binding energies are tied to one measured line, so the functionals' agreement on their size shows little, and it's their changes between members that test them. The runs have a frozen core, and on our test molecules r²SCAN's 2p shifts of Al, Si, P and S were on average 6 to 7% larger than all-electron PySCF's, by up to 0.6 eV, and some metals' were off by as large a share or more. A small shift whose initial- and final-state parts nearly cancel can be off by a larger one. A member with unlike atoms of an element gives the sort that its note names. Unless the quantity names an element, that atom can be of another element from one member to the next, as the one that binds comes first. Outside metals each face has its own zero, its vacuum level, so a change of binding energy between faces includes that of their potentials, and spectra wouldn't show it as it stands. Members can differ in their site and coverage, and their own records have the known errors."], "members": [{"member": "Hf", "note": "1s of N in C7H12HfNO, bonded to 2 C and Hf; its sort is unchecked against measurements", "r²SCAN": 403.48, "HSE06": 403.51, "PBEsol": 403.65}, {"member": "Zr", "note": "1s of N in C7H12NOZr, bonded to 2 C and Zr; its sort is unchecked against measurements", "r²SCAN": 403.44, "HSE06": 403.47, "PBEsol": 403.62}], "agreement": {"margin": 0.1, "all methods": {"on_each_member's_sign": {"agree": 2, "disagree": 0}, "on_each_pair's_order": {"agree": 0, "disagree": 0, "too_close_to_tell": 1}}, "HSE06 against r²SCAN": {"on_each_member's_sign": {"agree": 2, "disagree": 0}, "on_each_pair's_order": {"agree": 0, "disagree": 0, "too_close_to_tell": 1}, "mean_difference": 0.03, "mean_absolute_difference_as_percent_of_the_mean_size": 0.0, "mean_absolute_difference_in_changes_between_members_as_percent_of_their_mean_size": null}, "PBEsol against r²SCAN": {"on_each_member's_sign": {"agree": 2, "disagree": 0}, "on_each_pair's_order": {"agree": 0, "disagree": 0, "too_close_to_tell": 1}, "mean_difference": 0.175, "mean_absolute_difference_as_percent_of_the_mean_size": 0.0, "mean_absolute_difference_in_changes_between_members_as_percent_of_their_mean_size": null}}}, {"quantity": "C 1s binding energy from the clean face's vacuum level, in eV", "methods_and_checks": ["Plane-wave PAW DFT in VASP 6.6.1, as the difference of total energies with and without a core hole, corrected on a surface for the hole's periodic images. Each functional takes the same structure, which r²SCAN+rVV10 in our DFT code relaxed, mostly from a learned potential's proposal. Each element's binding energies are tied to one measured line, so the functionals' agreement on their size shows little, and it's their changes between members that test them. The runs have a frozen core, and on our test molecules r²SCAN's 2p shifts of Al, Si, P and S were on average 6 to 7% larger than all-electron PySCF's, by up to 0.6 eV, and some metals' were off by as large a share or more. A small shift whose initial- and final-state parts nearly cancel can be off by a larger one. A member with unlike atoms of an element gives the sort that its note names. Unless the quantity names an element, that atom can be of another element from one member to the next, as the one that binds comes first. Outside metals each face has its own zero, its vacuum level, so a change of binding energy between faces includes that of their potentials, and spectra wouldn't show it as it stands. Members can differ in their site and coverage, and their own records have the known errors."], "members": [{"member": "Hf", "note": "1s of C in C7H12HfNO, bonded to H, 2 C and Hf; its sort is unchecked against measurements", "r²SCAN": 290.28, "HSE06": 290.39, "PBEsol": 290.31}, {"member": "Zr", "note": "1s of C in C7H12NOZr, bonded to H, 2 C and Zr; its sort is unchecked against measurements", "r²SCAN": 290.21, "HSE06": 290.33, "PBEsol": 290.25}], "agreement": {"margin": 0.1, "all methods": {"on_each_member's_sign": {"agree": 2, "disagree": 0}, "on_each_pair's_order": {"agree": 0, "disagree": 0, "too_close_to_tell": 1}}, "HSE06 against r²SCAN": {"on_each_member's_sign": {"agree": 2, "disagree": 0}, "on_each_pair's_order": {"agree": 0, "disagree": 0, "too_close_to_tell": 1}, "mean_difference": 0.115, "mean_absolute_difference_as_percent_of_the_mean_size": 0.0, "mean_absolute_difference_in_changes_between_members_as_percent_of_their_mean_size": null}, "PBEsol against r²SCAN": {"on_each_member's_sign": {"agree": 2, "disagree": 0}, "on_each_pair's_order": {"agree": 0, "disagree": 0, "too_close_to_tell": 1}, "mean_difference": 0.035, "mean_absolute_difference_as_percent_of_the_mean_size": 0.0, "mean_absolute_difference_in_changes_between_members_as_percent_of_their_mean_size": null}}}, {"quantity": "shift from the substrate's own line, of a surface atom that the species has changed, in eV", "methods_and_checks": ["Plane-wave PAW DFT in VASP 6.6.1, as the difference of total energies with and without a core hole, corrected on a surface for the hole's periodic images. Each functional takes the same structure, which r²SCAN+rVV10 in our DFT code relaxed, mostly from a learned potential's proposal. Each element's binding energies are tied to one measured line, so the functionals' agreement on their size shows little, and it's their changes between members that test them. The runs have a frozen core, and on our test molecules r²SCAN's 2p shifts of Al, Si, P and S were on average 6 to 7% larger than all-electron PySCF's, by up to 0.6 eV, and some metals' were off by as large a share or more. A small shift whose initial- and final-state parts nearly cancel can be off by a larger one. A member with unlike atoms of an element gives the sort that its note names. Unless the quantity names an element, that atom can be of another element from one member to the next, as the one that binds comes first. Outside metals each face has its own zero, its vacuum level, so a change of binding energy between faces includes that of their potentials, and spectra wouldn't show it as it stands. Members can differ in their site and coverage, and their own records have the known errors."], "members": [{"member": "Hf", "note": "1s of surface O bonded to Si, and to Hf of the species; its sort is unchecked against measurements", "r²SCAN": -1.37, "HSE06": -1.36, "PBEsol": -1.3}, {"member": "Zr", "note": "1s of surface O bonded to Si, and to Zr of the species; its sort is unchecked against measurements", "r²SCAN": -1.5, "HSE06": -1.5, "PBEsol": -1.43}], "agreement": {"margin": 0.1, "all methods": {"on_each_member's_sign": {"agree": 2, "disagree": 0}, "on_each_pair's_order": {"agree": 1, "disagree": 0}}, "HSE06 against r²SCAN": {"on_each_member's_sign": {"agree": 2, "disagree": 0}, "on_each_pair's_order": {"agree": 1, "disagree": 0}, "mean_difference": 0.005, "mean_absolute_difference_as_percent_of_the_mean_size": 0.3, "mean_absolute_difference_in_changes_between_members_as_percent_of_their_mean_size": 7.7}, "PBEsol against r²SCAN": {"on_each_member's_sign": {"agree": 2, "disagree": 0}, "on_each_pair's_order": {"agree": 1, "disagree": 0}, "mean_difference": 0.07, "mean_absolute_difference_as_percent_of_the_mean_size": 4.9, "mean_absolute_difference_in_changes_between_members_as_percent_of_their_mean_size": 0.0}}}]}